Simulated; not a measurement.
{"formula": "Nb6MoMn", "space_group": "I4/mmm", "property": "magnetic moments under pressure", "method": {"name": "r²SCAN, from cells of slightly less and more volume with the shape and atoms relaxed, at 0 K", "program": "dft", "known_error": "In our tests of r²SCAN on three strongly magnetic metals, the net moment's fall with pressure was within 12% of the measured one in two of them, but three times too small in YFe₂, and in 29 crystals whose d ln m/d ln V was 1 or more, another meta-GGA found no magnetic order in half, and typically differed by a factor of two in the rest."}, "notes": ["The remaining notes are on the crystal's structure and ground state.", "r²SCAN can give a metal moments that are too large, or that the real one lacks, and can choose the wrong order."], "caution": "The crystal's structure or ground state is in some doubt; see the notes after the results.", "values": {"log_moment_slope_with_log_volume": 2.9, "hydrostatic_bulk_modulus_GPa": 161}, "structure": {"cell": {"a": 4.591, "c": 12.932}, "sites": [["Nb", "4e", 0, 0, 0.2524], ["Nb", "8g", 0, 0.5, 0.1216], ["Mo", "2a", 0, 0, 0], ["Mn", "2b", 0, 0, 0.5]], "relaxed_in": "r²SCAN", "starting_structure": "a calculated one from the Alexandria database"}, "ground_state": {"method": "r²SCAN", "program": "dft", "energy_above_hull_meV_per_atom": 45, "magnetic_order": "antiferromagnetic"}, "notes_on_the_results": {"notes": ["With 2% less and more volume (steps of 0.02 in ln V), and the shape and atoms relaxed, in the same magnetic order, the pressure changes by +3.31 and −3.13 GPa, which is a bulk modulus of 161 GPa. Each 1% of volume changes a by 0.36% and c by 0.27%.", "The integral of the spin density's size, which is 0.50 μB per atom, changes by −6.45% when squeezed and by +5.17% when stretched, so d ln m/d ln V is 2.90.", "The remaining notes are on the crystal's structure and ground state.", "Against the structure on which the magnetic orders were first compared, the lowest one's relaxation strains the crystal by up to 1.3%."]}, "run_times": {"this_property": ["r²SCAN relaxation in a fixed cell, 8 runs (16 atoms, 320 k-points, spin-polarised): from 34 s (2 steps) to 4.5 min (3 steps) on 16 vCPUs (AMD EPYC), summing to 16 min."]}}